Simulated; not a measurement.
{"formula": "ScZrTi2As2", "space_group": "I4mm", "property": "surface energy and work function", "of": {"face": "(1 0 1)", "terminations": ["Sc, with Ti at 0.66 Å beneath it as cut", "As, with Ti at 0.48 Å, As at 0.97 Å and Zr at 1.67 Å beneath it as cut"]}, "method": {"name": "r²SCAN on a slab", "program": "dft", "known_error": "In our r²SCAN tests on four faces of Fe and Ni, work functions were 0.25 to 1.0 eV too low, and Fe's mean surface energy matched measurement; other magnets' are untested."}, "notes": ["The slab was started in the crystal's magnetic order, and no other was tried at the face.", "The surface stress is rough: in our test on one face of a metal, it went from 0.8 to 1.9 N/m with the mesh and the thickness.", "The moments are sizes, for each element's outermost atoms, however deep those lie. Each is within a sphere whose radius is about 0.4 of its atom's shortest bond, so a change in that bond at the face changes the value by that alone.", "The slab's two sides differ, so its energy and stress are their means, and any pair of numbers is in the order of the terminations.", "The slab is bare and stoichiometric. A learned potential (PET-OMat) chose its cut and starting positions, from which r²SCAN relaxed it, with its middle held. A reconstruction may have been missed, and no other thickness was tried."], "caution": "The crystal's structure or ground state is in some doubt; see the notes after the results.", "values": {"mean_surface_energy_J_per_m2": 1.85, "work_function_eV": [3.68, 4.27], "mean_tensile_surface_stress_averaged_over_directions_N_per_m": 2.1, "outer_atoms_move_out_from_slab_middle_A": [{"Sc": -0.13}, {"As": -0.08}], "moment_within_spheres_of_topmost_atoms_μB": [{"Ti": 1.35}, {"Ti": 0.89}], "their_moment_within_spheres_in_the_crystal_μB": [{"Ti": 0.55}, {"Ti": 0.55}]}, "structure": {"cell": {"a": 3.799, "c": 14.786}, "sites": [["Sc", "2a", 0, 0, 0], ["Zr", "2a", 0, 0, 0.3566], ["Ti", "4b", 0, 0.5, 0.1793], ["As", "2a", 0, 0, 0.5476], ["As", "2a", 0, 0, 0.8103]], "relaxed_in": "r²SCAN", "starting_structure": "a calculated one, made by putting other elements into a structure from the Materials Project or the Crystallography Open Database and relaxing it with the learned potential PET-OMat", "slab": {"atoms": 48, "thickness_A": 14.7, "surface_cell": {"a": 7.6, "b": 7.87, "gamma": 76.0}}}, "ground_state": {"method": "r²SCAN", "program": "dft", "energy_above_hull_meV_per_atom": 0, "magnetic_order": "antiferromagnetic"}, "notes_on_the_results": {"notes": ["The cut breaks 10.3 Sc–As (2.77 to 2.82 Å), 6.9 Sc–Zr (3.42 to 3.43 Å), 6.9 Ti–As (2.71 to 2.73 Å), 6.9 Ti–Ti (2.65 to 2.73 Å), 6.9 Zr–As (2.77 to 2.78 Å), 3.4 Sc–Ti (3.26 Å), 3.4 Zr–Ti (3.24 Å) and 3.4 Zr–Zr (3.80 Å) bonds per nm², for the two new faces together.", "Another cut of this face gives 1.91 J/m², as the mean of its two sides.", "The remaining notes are on the crystal's structure and ground state.", "Only some starts reach its moments, and DFT often gives such a metal moments that the real one lacks, so this one's may not be real.", "In its magnetic order, a distortion shifts atoms by up to 0.03 Å, which is averaged out in the structure that is given."]}, "run_times": {"this_property": ["The learned potential PET-OMat, first guess at the structure, which DFT may not use (24 atoms): 11 s on 4 vCPUs (AMD EPYC).", "The learned potential PET-OMat, screening and relaxations of candidate slabs, 3 runs (at most 96 atoms): from 91 s (1 face) to 3.0 min (10 faces) on 16 vCPUs, summing to 6.1 min.", "r²SCAN relaxation in a fixed cell (48 atoms, 25 k-points, spin-polarised, cell with vacuum, 5 steps): 18 s on one H100 GPU.", "r²SCAN single point, 2 runs (spin-polarised): 3.9 min (24 atoms, 576 k-points) and 6.8 min (48 atoms, 64 k-points, cell with vacuum) on 16 vCPUs (AMD EPYC).", "r²SCAN relaxation in a fixed cell, 4 runs (48 atoms, spin-polarised, cell with vacuum): from 5.3 min (25 k-points, 6 steps) to 25 min (20 k-points, 8 steps) on 16 vCPUs, summing to 70 min.", "r²SCAN single point, 6 runs (spin-polarised): from 5.4 min (24 atoms, 528 k-points) to 20 min (48 atoms, 56 k-points, cell with vacuum) on 16 vCPUs, summing to 79 min.", "Together these used 44 vCPU-hours and 18 s of an H100.", "These runs were for 5 cuts of its faces together."]}}